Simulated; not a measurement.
{"formula": "CuSO3", "space_group": "C2/m", "property": "Bader charges", "method": {"name": "r²SCAN+rVV10, with Bader's analysis of the density", "program": "our DFT code", "known_error": "In our tests on over 100 crystals, our DFT code's and VASP's mean charges of an element differed by 0.01 e in the median, and by about 0.3 e at most, in perchlorates, where our DFT code's match a calculation with all the electrons."}, "notes": ["Sites are numbered by element in the order of the structure's list, and are given only where an element's atoms differ by 0.05 e or more.", "A Bader charge is not an oxidation state: in a salt it's usually smaller, and in an alloy it also counts how the atoms share the space.", "Our own script averages the atoms' charges, and gives any maximum of the density on a bond between two like atoms of a non-metal or metalloid to those atoms.", "The remaining notes are on the crystal's structure and ground state.", "r²SCAN binds monovalent Cu in oxides too weakly against divalent Cu and the metal, by about 0.1 eV for each Cu atom in our test against measurement. So it makes Cu₂O unstable against CuO and Cu, though the real one is stable.", "Without a U, the gap in r²SCAN+rVV10 of a compound with moments on an open d shell can be several times too narrow.", "r²SCAN+rVV10 can choose the wrong magnetic order, or give one to a crystal that really has none."], "caution": "The crystal's structure or ground state is in some doubt; see the notes after the results.", "structure": {"cell": {"a": 6.295, "b": 6.989, "c": 6.682, "beta": 116.52}, "sites": [["Cu", "4e", 0.25, 0.25, 0], ["S", "4i", 0.1776, 0, 0.3293], ["O", "4i", 0.2676, 0, 0.1384], ["O", "8j", 0.0236, 0.1781, 0.2715]], "relaxed_in": "r²SCAN+rVV10", "starting_structure": "a calculated one from the Alexandria database"}, "values": {"mean_charges_e": {"Cu": 1.19, "S": 2.65, "O": -1.28}, "charges_of_unlike_sites_e": {"O1": -1.22, "O2": -1.31}, "mean_basin_volumes_Å3": {"Cu": 11.7, "S": 12.1, "O": 14.0}}, "ground_state": {"method": "r²SCAN+rVV10", "program": "our DFT code", "energy_above_hull_meV_per_atom": 148, "magnetic_order": "antiferromagnetic"}, "notes_on_the_results": {"notes": ["The remaining notes are on the crystal's structure and ground state.", "Another structure of this formula, one built by analogy in space group Pnma, lies 21 meV per atom below the crystal."]}, "run_times": {"this_property": ["Our DFT code, r²SCAN+rVV10 single point with Bader charges (20 atoms, 144 k-points, spin-polarised): 31 s on 16 vCPUs (AMD EPYC)."]}}